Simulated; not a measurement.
{"formula": "La4Ru2Au", "space_group": "Cc", "property": "electric field gradients and quadrupole couplings", "method": {"name": "r²SCAN", "program": "dft", "known_error": "These runs use's own PAW data, which differ from the ground state's."}, "notes": ["The gradients are for atoms at rest. Vzz is the tensor's principal value of largest size. A coupling is the size of eQVzz/h, for the isotope's tabulated quadrupole moment Q (Stone, IAEA, INDC(NDS)-0833, 2021). A site's number counts its element's sites in the structure's order.", "Spin–orbit coupling is left out, which can move the gradients at and beside Au. In our tests it moved some heavy elements' by next to nothing, and Bi's in Bi₂Se₃ by over half."], "caution": "Some of these results are doubtful; see the notes after them.", "structure": {"cell": {"a": 9.089, "b": 14.704, "c": 7.378, "beta": 129.4}, "sites": [["La", "4a", 0, 0.0371, 0], ["La", "4a", 0.0267, 0.4839, 0.8468], ["La", "4a", 0.0582, 0.2792, 0.1628], ["La", "4a", 0.199, 0.1822, 0.7979], ["Ru", "4a", 0.2947, 0.0845, 0.4787], ["Ru", "4a", 0.3731, 0.3481, 0.1614], ["Au", "4a", 0.2924, 0.3661, 0.7078]], "relaxed_in": "r²SCAN", "starting_structure": "a calculated one from the Alexandria database"}, "values": {"sites": {"La1": {"Vzz_1e21_V_per_m2": 14.4, "asymmetry": 0.55, "isotope": "139La", "quadrupole_coupling_size_MHz": 71.9, "highest_NQR_line_MHz": 14.9}, "La2": {"Vzz_1e21_V_per_m2": 9.0, "asymmetry": 0.68, "isotope": "139La", "quadrupole_coupling_size_MHz": 44.8, "highest_NQR_line_MHz": 9.14}, "La3": {"Vzz_1e21_V_per_m2": 9.4, "asymmetry": 0.14, "isotope": "139La", "quadrupole_coupling_size_MHz": 46.8, "highest_NQR_line_MHz": 10.0}, "La4": {"Vzz_1e21_V_per_m2": -13.7, "asymmetry": 0.93, "isotope": "139La", "quadrupole_coupling_size_MHz": 68.4, "highest_NQR_line_MHz": 13.3}, "Ru1": {"Vzz_1e21_V_per_m2": -10.3, "asymmetry": 0.55, "isotope": "101Ru", "quadrupole_coupling_size_MHz": 114, "highest_NQR_line_MHz": 32.5}, "Ru2": {"Vzz_1e21_V_per_m2": -15.9, "asymmetry": 0.3, "isotope": "101Ru", "quadrupole_coupling_size_MHz": 177, "highest_NQR_line_MHz": 52.1}, "Au": {"Vzz_1e21_V_per_m2": 31.8, "asymmetry": 0.83, "Vzz_axis": "at 82° to its shortest bond (to Ru)", "isotope": "197Au", "quadrupole_coupling_size_MHz": 420, "highest_NQR_line_MHz": 233}}}, "ground_state": {"method": "r²SCAN", "program": "dft", "energy_above_hull_meV_per_atom": 35, "magnetic_order": "none"}, "notes_on_the_results": {"notes": ["By Löwdin's projections in the DFT code, Au's d orbitals hold 9.60 electrons, and dxy + dx²−y² − (dxz + dyz)/2 − dz² is +0.02, with z along the axis of Vzz. These counts move charge from anions to cations, so they compare only between sites with like neighbours, and to about 0.03 electron. A positive imbalance makes Vzz more positive, but uneven p orbitals, which aren't counted, often outweigh it.", "The gradient at Au is less sure than the known error says. Those of linear gold(I) were 11 to 38% too small, and those of square-planar gold(III) up to 1.9 mm/s off, most of all where the measured one is near zero.", "At La1, La2, La3, La4, Ru1 and Ru2, a coarser mesh of k-points may change the gradient by up to a quarter, or by 0.04 × 10²¹ V/m² where it is small.", "Where the asymmetry is near 1, Vzz's sign and axis say little."]}, "run_times": {"this_property": ["r²SCAN single point with electric field gradients (14 atoms, 540 k-points): 3.2 min on 16 vCPUs (Intel Xeon).", "r²SCAN single point with electric field gradients on a coarser k-mesh as a check (14 atoms, 245 k-points): 4.0 min on 4 vCPUs (Intel Xeon).", "r²SCAN single point (14 atoms, 245 k-points): 95 s on 16 vCPUs (Intel Xeon).", "Together these used 93 vCPU-minutes."]}}